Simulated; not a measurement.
{"formula": "CuNb3O8", "space_group": "P2_1/c", "property": "point defect", "of": {"defect": "Dy on Cu's site"}, "method": {"name": "r²SCAN supercell at one k-point, searched from several starting structures in PBEsol, corrected for its size, and set against HSE06's band edges, with the 4f electrons of Dy held in the core, as many as Dy³⁺ has", "program": "VASP 6.6.1, with our DFT code for the band edges and the permittivity, and pydefect 0.10.1 for the correction", "known_error": "This sort of defect wasn't checked systematically, but donors' levels deeper than 0.1 eV were 0.4 eV from measured ones on average, and anion vacancies' 0.6 eV; any level at which the 4f shell of Dy gains or loses an electron is missing, and so is any charge that needs one; formation energies were 0.5 eV off for Schottky and Frenkel pairs, nearly all in halides, and a like calculation of neutral oxygen vacancies was 0.8 eV off."}, "notes": ["Charges from +2 to 0 were calculated, in a supercell of 96 atoms whose images lie 9.1 Å apart. There, at one mean-value k-point, away from Γ, VASP relaxed ten defect structures with PBEsol, and then, with r²SCAN, the best at each charge that the defect held. A relaxation stops, often at its first step in the second functional, once it is predicted to gain under 4 meV more in the first or 8 meV in the second, and that gain is counted. One that runs out of steps may have up to 50 meV left. The size correction (after Kumagai and Oba) uses a static permittivity of 28 to 54 by axis.", "The 4f electrons of Dy are held in the core, so any band edge, level or trapping that they would bring is left out.", "Only the nearest neighbours are listed, so longer bonds may be left out.", "The remaining notes are on the crystal's structure and ground state.", "r²SCAN binds monovalent Cu in oxides too weakly against divalent Cu and the metal, by about 0.1 eV for each Cu atom in our test against measurement. So it makes Cu₂O unstable against CuO and Cu, though the real one is stable.", "r²SCAN puts Cu's and Ag's filled d levels too high, so such a compound's gap is typically 0.8 to 1.5 eV too narrow, and can close."], "caution": "Some of these results are doubtful; see the notes after them.", "structure": {"cell": {"a": 7.523, "b": 5.047, "c": 15.314, "beta": 107.35}, "sites": [["Cu", "4e", 0.2409, 0.244, 0.0801], ["Nb", "4e", 0.0164, 0.7448, 0.1645], ["Nb", "4e", 0.2478, 0.7494, 0.4242], ["Nb", "4e", 0.4911, 0.2378, 0.3324], ["O", "4e", 0.0032, 0.0692, 0.0987], ["O", "4e", 0.0849, 0.581, 0.7844], ["O", "4e", 0.1475, 0.0734, 0.4527], ["O", "4e", 0.2349, 0.6025, 0.1549], ["O", "4e", 0.2782, 0.0781, 0.8452], ["O", "4e", 0.3507, 0.6028, 0.5387], ["O", "4e", 0.416, 0.0724, 0.2182], ["O", "4e", 0.4585, 0.5737, 0.8995]], "relaxed_in": "r²SCAN", "starting_structure": "a calculated one from the Materials Project"}, "values": {"host_band_gap_eV": 1.77, "stable_charges": [2, 1, 0], "further_charges_may_be_stable": true, "transition_levels": [{"charges": "+2/+1", "above_valence_band_eV": 1.47, "below_conduction_band_eV": 0.31, "kind": "electron localised at the defect"}, {"charges": "+1/0", "above_valence_band_eV": null, "below_conduction_band_eV": null}], "formation_energy_with_fermi_level_at_valence_band_top_eV": {"+2": -0.03, "+1": 1.44, "0": null}, "formation_energy_with_fermi_level_in_mid_gap_eV": 1.74, "growth_for_these_energies": {"favours_the_defect": "most", "chemical_potentials_from_elements_at_0_K_eV": {"Dy": -8.5, "Cu": 0.0}, "in_equilibrium_with": ["the phases into which the crystal would decompose, in its place", "elemental Cu", "solid CuO from the Materials Project", "solid Nb₂O₅ from the Materials Project", "solid DyNbO₄ from the Materials Project"]}, "unpaired_electrons_outside_4f_shells": {"+2": 0, "+1": 1}, "capture_of_a_carrier": {"charge_before": 1, "captures": "hole", "zero_phonon_line_eV": 1.47, "relaxation_energy_eV": 0.32, "mean_phonon_energy_meV": 79, "huang_rhys_factor": 4.1, "classical_barrier_to_nonradiative_capture_eV": 1.02, "emission_peak_if_radiative_eV": 1.15, "emission_width_at_300_K_eV": 0.39}}, "ground_state": {"method": "r²SCAN", "program": "our DFT code", "energy_above_hull_meV_per_atom": 18, "magnetic_order": "none"}, "notes_on_the_results": {"notes": ["Aligned by the mean electrostatic potential, HSE06's valence-band top lies 0.70 eV below r²SCAN's, and its conduction-band bottom 0.24 eV above r²SCAN's, whose gap is 0.84 eV with the supercell's settings. Unless it is said below, a deep level stays put while those edges move, so its depth changes by that edge's shift.", "At the level (+2/+1) the electron is localised on a single Nb (one with 6 O neighbours). Its energy is taken from the orbital that it fills, in the distorted cell with that orbital empty, since r²SCAN would spread it out, and moves with the conduction-band bottom from r²SCAN to HSE06. The level (+1/0) isn't given: a further electron may well be held like the one before it, but this method can't show how deeply. It isn't known whether the defect can turn negative.", "At a charge of +2, it has 6 O at 2.14 to 2.35 Å, where Cu had 6 O at 2.08 to 2.37 Å. At a charge of +1 the defect has the localised electron. 53% of its orbital is on one Nb, with 13% on another Nb nearby. The first Nb's 6 bonds to O, of 1.86 to 2.17 Å, change by between −0.01 and +0.07 Å.", "These energies put the crystal 18 meV per atom above its competing phases of other formulas, which is within the functional's error, so it is taken as level with them, which narrows the chemical potentials' range or fixes them.", "At a charge of +1 the defect can capture a hole from the valence-band top, which frees 1.47 eV. The atoms then move, by 1.1 amu^½ Å in mass-weighted distance, and give 0.32 eV to phonons, so the emission peaks at 1.15 eV. Of that relaxation, 0.14 eV is the correction for the cell's size, mostly for the ions' polarisation beyond it. The motion and its forces are only those within the cell. By the forces that set off that motion, the phonons' mean energy is 79 meV, and so the Huang–Rhys factor is 4.1. That makes the band 0.38 eV wide at half its height in the cold, and 0.39 eV at 300 K. The two states' parabolas cross 1.0 eV up, which is the classical barrier to capture without light. Any error in HSE06's gap passes into these energies. Stiff modes rule the phonons' mean energy, so the Huang–Rhys factor is a lower bound. This isn't the light of a transition within Dy's own d or f shells, which wasn't calculated. The hole is taken from its band's edge, though by this method it first traps itself in this crystal, by perhaps 0.16 eV, which would lower the zero-phonon line by as much. In our tests in GaN, this method's emission peaks were 0.15 to 0.9 eV too low.", "These numbers aren't settled, and are only for information. With the Fermi level at the valence-band top, the formation energy came out at 3.19 eV or less at a charge of 0. A bound isn't a run's energy, but that of the next charge with a weakly bound carrier added.", "O₂ is taken as no richer than at 1000 K and 1 bar, and all else is at 0 K. With the Fermi level less than 0.01 eV above the valence-band top its energy is below zero, so it would form until it had pushed the Fermi level back."]}, "run_times": {"this_property": ["Our DFT code, r²SCAN single point (48 atoms, 18 k-points): 26 s on 4 vCPUs (AMD EPYC).", "Our DFT code, HSE06 single point with band energies (48 atoms, 32 k-points, bands at 2 k-points): 9.2 min on 32 vCPUs (AMD EPYC).", "Our DFT code, r²SCAN single point with band energies (48 atoms, 36 k-points, bands at 4 k-points): 18 s on 16 vCPUs (AMD EPYC).", "Our DFT code, r²SCAN DFPT Γ-point phonons, permittivity and Born charges with their ground state (48 atoms, 48 k-points, further k-points of its own for the field's response): 11 min on 16 vCPUs (AMD EPYC).", "pydefect, finite-size charge corrections, 13 runs: 2 to 5 s each on 4 vCPUs (Intel Xeon), summing to 39 s.", "Its runs, timed or not, include those on the perfect crystal, and any on an element, but not those behind its hull of competing phases."]}}